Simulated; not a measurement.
{"formula": "CoSe2", "space_group": "Pnnm", "property": "dilute substitutional solute", "of": {"solute": "Mn"}, "method": {"name": "r²SCAN supercell, relaxed in a fixed cell and corrected for its strain", "program": "dft", "known_error": "In pure non-magnetic metals, plain r²SCAN missed 22 measured heats of solution by 0.13 eV on average and up to 0.5, 32 changes of volume by 0.6 Å³ and up to 3.8, with transition metals' the worst, and 18 bindings with a vacancy by 0.07 eV and up to 0.2, and all three heats at saturation were 0.3 to 0.7 eV too high; no compound was checked; no magnet was checked in this functional."}, "notes": ["One atom of Mn took the place of one of Co or Se in a ferromagnetic supercell of 48 atoms that repeats every 9.7 Å, and the atoms were relaxed in the fixed cell. Each of two unlike sites was calculated.", "The remaining notes are on the crystal's structure and ground state.", "Without a U, r²SCAN can turn an insulating sulfide or selenide with moments into a metal, as r²SCAN did GaV₄S₈ in our tests, though most such metals had no gap in HSE06 either.", "r²SCAN can give a metal moments that are too large, or that the real one lacks, and can choose the wrong order."], "values": {"replaces": "Co", "heat_of_solution_from_its_element_eV": -1.09, "chemical_potential_of_the_replaced_atom_for_that_heat_from_its_element_eV": -1.01, "heat_of_solution_at_saturation_eV": 0.93, "change_of_volume_Å3_per_solute_atom": 1.4, "solute_moment_μB": -1.6}, "structure": {"cell": {"a": 4.859, "b": 5.875, "c": 3.659}, "sites": [["Co", "2a", 0, 0, 0], ["Se", "4g", 0.2055, 0.3749, 0]], "relaxed_in": "r²SCAN", "starting_structure": "a calculated one from the Materials Project"}, "ground_state": {"method": "r²SCAN", "program": "dft", "energy_above_hull_meV_per_atom": 0, "magnetic_order": "ferromagnetic"}, "notes_on_the_results": {"notes": ["Its heat of solution on Co is −1.09 eV, counted from antiferromagnetic δ-Mn (space group Im-3m, lower in r²SCAN than its usual form), so dissolving it gives off heat. That is for the growth of the host that favours the solute most, with a chemical potential, counted from the element at 0 K, of −1.01 eV for Co, in equilibrium with elemental Se. The heat would be 0.85 eV on Se, in the growth that favours each. So those differences needn't be site preferences. The Mn prefers the site of Co to that of Se by 2.27 eV where the host is grown poorest in Co, and the site of Co to that of Se by 1.30 eV where it is poorest in Se. At saturation the heat on Co is 0.93 eV, with chemical potentials, counted from the elements at 0 K, of −1.74 eV for Mn and −0.72 eV for Co, in equilibrium with solid MnSe₂ (structure by analogy). That heat depends on how stable solid MnSe₂ really is, for which only a predicted structure was used. The higher the heat at saturation, the less dissolves.", "With the Mn on Co, relaxing moves the nearest atoms: 6 Se by 0.01 Å inwards. The Mn stays on the site, and as nearest neighbours has 6 Se at 2.40 to 2.43 Å. By the cell's stress and the host's bulk modulus, each atom of Mn would swell the crystal by 1.4 Å³, or 8% of a mean atom's volume. The Mn has a moment of 1.65 μB, against the host's. It changes the crystal's net moment by −2.00 μB.", "On Se the Mn would change the volume by −7.6 Å³, has a moment of 4.02 μB along the host's, and has 3 Co at 2.52 to 2.54 Å and 1 Se at 2.52 Å.", "No site between the atoms was calculated. Each cell was relaxed again after the Mn had been pushed 0.3 Å off its place, so that no symmetry could hold it. That gained no more than 0.02 eV. A lower form may still have been missed. Zero-point motion and the entropy of vibrations are left out."]}, "run_times": {"this_property": ["Choice of a supercell: 3 s on 16 vCPUs (AMD EPYC).", "r²SCAN single point, 9 runs (spin-polarised): from 16 s (6 atoms, 1,536 k-points) to 6.3 min (48 atoms, 192 k-points) on 16 vCPUs (AMD EPYC), summing to 15 min.", "r²SCAN relaxation in a fixed cell, 6 runs (48 atoms, 3×3×3 k-mesh, spin-polarised): from 61 s (4 steps) to 4.3 min (7 steps) on 16 vCPUs (AMD EPYC), summing to 13 min.", "Together these used 7.5 vCPU-hours.", "Its runs, timed or not, include those on the perfect crystal, but not any shared ones behind its elements' energies and its competing phases."]}}